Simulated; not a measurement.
{"step": "TaH2* + H* → TaH* + H2*", "face": "TaSi₂(10-12)", "about": "Part of a network of reactions for the thermal atomic layer deposition of TaSi2 on itself. The slab was cut from the crystal at rev-vdW-DF2's lattice (a = 4.800, c = 6.586 Å), and is 7.6 Å thick, with its lowest 52% of atoms held and Si outermost. In rev-vdW-DF2 it had the lowest surface energy of 24 endings of 6 low-index faces that aren't polar, each in its smallest cell, at chemical potentials midway between those of the film's equilibria with its two neighbouring solids. In rev-vdW-DF2's tests of this slab with Cl, CO and an adatom, a finer k-mesh than the energies' moved an energy of adsorption by up to 0.009 eV (0.6%), a wider cell (where the site was the same) by 0.01 eV (0.7%), and more held layers by 0.06 eV (3.8%), where the percentages are of those energies' mean size.", "method": "Plane-wave PAW DFT in our DFT code. rev-vdW-DF2 made the structures and vibrations, from starts that learned potentials proposed, and r²SCAN+rVV10, optB88-vdW and RPBE are single points on those structures. optB88-vdW is close kin to rev-vdW-DF2, so their agreement shows little, and RPBE has no dispersion, so it binds large fragments too weakly. A star marks what is adsorbed. Each fragment is alone in its cell on a clean face, where a film that grows is crowded and rough. Energies are electronic, with no zero-point energy unless they say so. The slab is Ta27Si60, with its lowest 45 atoms held, in a cell of 1.53 nm² by 25 Å, with a dipole correction. Its k-mesh is 2×2 shifted for structures and 3×3 shifted for energies, which are extrapolated from a Gaussian smearing of 0.2 eV. Each energy had a search for lower electronic states. rev-vdW-DF2's also tested for a magnet, and the other methods have spin only where it found one. Wavenumbers are with the slab held still, so by the reduced mass the stretch of a bond to one of its atoms is too low, by up to about half where that atom is much the lighter. Reactants and products are each at their lowest found, and apart, from runs that aren't among those timed here. For a metal complex that any cycle doses, a whole silane, H2, O2, O3 and N2O, that is only among the forms in which it lands from the gas. Atoms count as bonded within 1.22 times the sum of their covalent radii plus 0.1 Å, and hollows of different stacking aren't told apart.", "search": "The learned potential PET-MAD began 18 scans and 40 guesses with the bonds half made, and refined the lowest, which it also tried at 24 other places. Another learned potential climbed from 32 copies of the lowest tops. DFT tried 3 of the lowest paths, and a lower one may exist. Moves between sites and conformers are taken to be faster than the step. One calculator jumped between all these structures, which is the likely cause of any warning on its trajectory's energy.", "known_errors": ["Against 15 barriers of small molecules on Ru, Rh, Ir and NiAl, derived from measurements (three are those of functionals that match molecular beams, one of them RPBE), the mean absolute error was 0.41 eV (46% of the mean size) in rev-vdW-DF2, 0.50 (55%) in r²SCAN+rVV10, 0.35 (39%) in optB88-vdW and 0.16 (18%) in RPBE. On average rev-vdW-DF2 put the 7 from the gas 0.56 eV (77%) too low, the 5 splittings on the surface 0.29 eV (31%) too low and the 3 recombinations 0.28 eV (22%) too high. In rev-vdW-DF2, 29 differences between them of over 0.2 eV (0.87 on average) were 58% off, and 86% had the right sign. So rev-vdW-DF2 missed our pass mark (0.2 eV and 25%, with differences under 50% off and 85% right in sign). RPBE met it. Trends between faces are barely tested. No measured case had a halogen, a precursor or a large ligand, or was on Mo or a silicide.", "In all 26 whole reactions that were checked against tabulated enthalpies (of metal halides, carbonyls and RuO₄), all four methods put the way from the gaseous precursor to the film too far uphill, by a mean 1.6 to 1.9 eV a molecule (47% to 57% of the mean size). Their spread doesn't show this error, and how it's shared among the steps is unknown.", "A random 162 steps were searched again on PET-MAD alone, about three times as hard and from another seed. In rev-vdW-DF2 its top was over 0.1 eV lower (about 14% of a typical barrier) in 24, and that much higher in 11. Only 10 of the lower ones were converged saddles that lead to the products, and those were at most 0.5 eV lower.", "As a test of the program alone, VASP made r²SCAN+rVV10 single points on the same structures for 1099 steps of smaller fragments without spin. Its barriers differed from our DFT code's by a mean 0.004 eV (0.6% of their mean size), and by at most 0.03."], "outcome": "The top is a saddle that was converged on DFT's forces, with a negative curvature along its mode. DFT relaxations from its two sides gave the structures before and after it. Those could stop at 0.05 eV/Å, so either may be a shelf and no true minimum.", "top_above_the_reactants_eV": {"rev-vdW-DF2": 1.17, "r²SCAN+rVV10": 1.26, "optB88-vdW": 1.23, "RPBE": 0.9, "range": "0.36 eV, 32% of their mean size (0.09 eV without RPBE)"}, "reaction_energy_eV": {"rev-vdW-DF2": 0.88, "r²SCAN+rVV10": 1.05, "optB88-vdW": 0.83, "RPBE": 0.65, "range": "0.40 eV, 47% of their mean size (0.22 eV without RPBE)", "signs": "agree"}, "rates": {"about": "By transition-state theory, at kT/h over the highest in free energy of the top and the two sides, with no tunnelling, diffusion or count of equivalent paths. Where two fragments meet, a constant is per site, and is to be multiplied by both coverages. The adsorbate's atoms vibrate harmonically on a rigid slab, with imaginary modes and those under 50 cm⁻¹ raised to that, which understates the entropy of what is loosely bound.", "°C": [200, 300, 400], "forward": {"rev-vdW-DF2_zero_point_change_to_the_top_eV": -0.11, "rev-vdW-DF2_prefactor_over_the_top_at_300_°C_per_s": "4.4e+13", "log10_rate_constant_per_s": {"rev-vdW-DF2": [2.2, 4.3, 5.8], "r²SCAN+rVV10": [1.2, 3.5, 5.1], "optB88-vdW": [1.6, 3.8, 5.4], "RPBE": [5.1, 6.7, 7.8], "range": [3.9, 3.2, 2.7], "range_without_RPBE": [1.0, 0.8, 0.7]}}, "backward": {"rev-vdW-DF2_zero_point_change_to_the_top_eV": -0.04, "rev-vdW-DF2_prefactor_over_the_top_at_300_°C_per_s": "2.4e+10", "log10_rate_constant_per_s": {"rev-vdW-DF2": [7.8, 8.1, 8.4], "r²SCAN+rVV10": [8.6, 8.9, 9.0], "optB88-vdW": [6.6, 7.2, 7.5], "RPBE": [8.2, 8.5, 8.7], "range": [2.0, 1.7, 1.5], "range_without_RPBE": [2.0, 1.7, 1.5]}}}, "in_rev-vdW-DF2": {"apart": {"TaH2*": "Ta to 3 Si and 3 Ta; H to 1 Ta (×2)", "H*": "H to 1 Si and 1 Ta", "TaH*": "Ta to 3 Si and 3 Ta; H to 1 Ta", "H2*": "no bond to the slab"}, "along_the_path": {"before": {"eV_against_the_top_on_the_structures_mesh": -0.43, "parting_Ta1–H3_Å": 1.91, "forming_H3–H4_Å": 2.08, "bonded": "Ta to 5 Si and 2 Ta; H to 1 Ta; H to 1 Si and 1 Ta"}, "top": {"eV_against_the_top_on_the_structures_mesh": 0.0, "parting_Ta1–H3_Å": 2.34, "forming_H3–H4_Å": 1.08, "bonded": "Ta to 5 Si and 2 Ta; H to 1 Ta (×2)"}, "after": {"eV_against_the_top_on_the_structures_mesh": -0.04, "parting_Ta1–H3_Å": 2.64, "forming_H3–H4_Å": 0.87, "bonded": "Ta to 5 Si and 2 Ta; H to 1 Ta (×2)"}}, "at_the_top": {"bonds_to_the_slab_Å": {"Ta1–Si(s)": [2.56, 2.56, 2.62, 2.69, 2.84], "Ta1–Ta(s)": [2.91, 3.35], "H3–Ta(s)": [1.88], "H4–Ta(s)": [1.88]}, "own_bonds_Å": {"Ta1–H2": 1.82}, "bader_charge_e": 0.19, "bader_charges_e": {"Ta1": 1.05, "H2": -0.48, "H3": -0.2, "H4": -0.19}, "work_function_eV": {"clean": 4.94, "with_it": 4.91}, "d_band_centre_of_the_bonded_atoms_when_clean_eV": 0.62, "largest_move_of_a_slab_atom_Å": 0.42, "wavenumbers_cm-1": "779i 88 119 138 282 343 430 570 693 1475 1662 1676", "structure_Å": "Ta1 0.00 0.00 0.88; H2 0.78 0.03 2.53; H3 0.56 2.25 1.22; H4 1.04 3.19 0.99; Si(s) -0.33 -0.08 -1.65; Ta(s) 0.47 2.43 -0.64; Ta(s) -2.74 -1.03 -0.75; Si(s) 1.54 -1.59 -0.66; Si(s) 2.36 0.69 -0.02; Si(s) -0.83 -2.58 0.03; Si(s) -2.03 1.34 0.09"}}, "doubts": ["Some of these results are doubtful; see the notes after them."], "notes_on_the_results": {"doubts": ["TaH2* moves an atom of the slab by 1.26 Å, so it doesn't simply lie on the face as that was cut.", "TaH* moves an atom of the slab by 1.32 Å, so it doesn't simply lie on the face as that was cut."]}, "run_times": ["a search for a fragment's poses with the learned potential PET-MAD (90 atoms): 355 s on 16 vCPUs (Intel Xeon).", "a search for a step's saddles with the learned potential PET-MAD (91 atoms): 1,777 s on 16 vCPUs (AMD EPYC).", "rev-vdW-DF2 search for a saddle and its ends in our DFT code, with the learned potential PET-MAD choosing the steps, 2 runs (91 atoms): 378 to 570 s each on 16 vCPUs (AMD EPYC).", "rev-vdW-DF2 relaxation of a slab in our DFT code (87 atoms): 36 s on 16 vCPUs (AMD EPYC).", "rev-vdW-DF2 single point on a slab in our DFT code, with a search for lower electronic states, 3 runs (87 to 91 atoms): 24 to 338 s each on 16 vCPUs (AMD EPYC).", "r²SCAN+rVV10 single point on a slab in our DFT code, with a search for lower electronic states, 2 runs (87 to 91 atoms): 135 to 191 s each on 16 vCPUs (AMD EPYC).", "optB88-vdW single point on a slab in our DFT code, with a search for lower electronic states, 2 runs (87 to 91 atoms): 43 to 167 s each on 16 vCPUs (AMD EPYC, Intel Xeon).", "RPBE single point on a slab in our DFT code, with a search for lower electronic states, 2 runs (87 to 91 atoms): 48 to 49 s each on 16 vCPUs (AMD EPYC).", "searches for saddles and their ends with a learned potential, and not DFT (91 atoms): 29 s on one shared H100.", "rev-vdW-DF2 force constants of an adsorbate by finite differences in our DFT code (91 atoms): 414 s on 16 vCPUs (AMD EPYC)."]}